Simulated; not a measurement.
{"formula": "La3Th2UN6", "space_group": "C2/m", "property": "magnetic ground state among collinear orders", "method": {"name": "r²SCAN", "program": "dft", "known_error": "On compounds of Ce, Yb and the actinides in our tests, it told rightly whether a magnet has a net moment or is an antiferromagnet in 29 of 41, and gave moments to 30 of 43 that have no magnetic order. Its competing phases and elements may have used any of our builds. Put on one zero, their energies agreed within 0.13 meV per atom in nine of ten, but about one magnetic run in fifty ended in another state."}, "notes": ["The moments are spins alone, and a site's is that within a sphere whose radius is about 0.4 of its atom's shortest bond.", "The values with spin–orbit coupling rest on a further run, with no atom moved and the spins started along c. All the others leave it out. A small change in an actinide's spin doesn't show that the coupling matters little.", "A partly filled 5f shell has several states in r²SCAN, and a calculation can end in one that is up to 0.1 eV per atom above the lowest, with another gap and another ranking of the magnetic orders. In our tests, r²SCAN's volumes for metals with moments on uranium ran from 4% too small to 7% too large. In our tests against measurement, r²SCAN bound U₂N₃ too strongly, by 0.12 to 0.15 eV per atom, though it had UN's formation energy right.", "The moments on uranium are the spins alone, without the orbital moment, which opposes the spin and is usually as large or larger. The real moments on uranium, and their order, may be quite different, and in many such metals they vanish.", "DFT can miss strong correlation in the 5f bands of uranium, so the real states at the Fermi level may be quite different.", "r²SCAN can give a metal moments that are too large, or that the real one lacks, and can choose the wrong order."], "caution": "Some of these results are doubtful; see the notes after them.", "structure": {"cell": {"a": 6.314, "b": 10.928, "c": 6.364, "beta": 109.3}, "sites": [["La", "2a", 0, 0, 0], ["La", "4g", 0, 0.3327, 0], ["Th", "4h", 0, 0.1665, 0.5], ["U", "2d", 0, 0.5, 0.5], ["N", "4i", 0.261, 0, 0.7139], ["N", "8j", 0.2241, 0.3456, 0.7084]], "relaxed_in": "r²SCAN", "starting_structure": "a calculated one from the Alexandria database"}, "values": {"magnetic_order": "antiferromagnetic", "kind_of_order_is_decided_in_this_method": true, "net_moment_μB_per_formula_unit": 0.0, "site_moments_μB": {"U": [0.81, -0.81]}, "with_spin_orbit": {"sizes_of_spin_moments_μB": {"U": 0.67}}, "without_it_on_the_same_k_points": {"sizes_of_spin_moments_μB": {"U": 0.81}}, "list_of_orders": [{"order": "the ground state's order (spins opposed in 2/3 of the U–U pairs at 6.31 Å, all at 6.36 Å and none at 7.34 Å)", "energy_meV_per_magnetic_atom": -16.9}, {"order": "spins opposed in 2/3 of the U–U pairs at 6.31 Å, none at 6.36 Å and none at 7.34 Å", "energy_meV_per_magnetic_atom": -13.5}, {"order": "spins opposed in 2/3 of the U–U pairs at 6.31 Å, none at 6.36 Å and all at 7.34 Å", "energy_meV_per_magnetic_atom": -6.2}, {"order": "spins opposed in 2/3 of the U–U pairs at 6.31 Å, all at 6.36 Å and all at 7.34 Å", "energy_meV_per_magnetic_atom": -4.7}, {"order": "parallel spins", "energy_meV_per_magnetic_atom": 0}]}, "ground_state": {"method": "r²SCAN", "program": "dft", "energy_above_hull_meV_per_atom": 0}, "notes_on_the_results": {"notes": ["By their coarse meshes of k-points, the list's energies can be several meV off.", "Spins are opposed in 2/3 of the U–U pairs at 6.31 Å and in all at 6.36 Å. The spins form alternating (1 1 −1) layers, 4.7 Å apart. With its spins parallel, the net moment is 0.60 μB per formula unit, which counts the spin outside the spheres too.", "This is the lowest state found from seven collinear starts. The list's distances and energies, per U, are from rougher runs with fewer k-points, on the structure relaxed from parallel spins. With the full k-points, and relaxed only where that promised a gain, this state lies 14.4 meV per U below parallel spins. Relaxing this order promised next to no gain, so its structure is the one to which the parallel start relaxed. The list leaves out further states, from +3.5 up."]}}